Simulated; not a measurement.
{"formula": "Ni2FeAsO6", "space_group": "R3", "property": "refractive index and optical absorption", "method": {"name": "r²SCAN+U by independent particles, moved to HSE06's gap, without excitons, local fields, phonons or spin–orbit coupling", "program": "dft", "known_error": "We have no test on magnets, and in our tests on 54 other crystals with direct gaps over 1.2 eV, it missed the refractive index measured below the gap by 3% on average."}, "notes": ["In a magnet one shift for all transitions is crude, and those within an ion's own shell, which colour many such crystals, are missing.", "The onsets share the error of HSE06's gap. In our tests on 44 magnetic insulators of 3d metals, HSE06 missed the measured gap, mostly an edge of absorption, by 0.7 eV on average, and was usually too wide.", "The remaining notes are on the crystal's structure and ground state.", "In our tests on oxides, the gap in r²SCAN with a U missed measured ones by 0.5 eV on average, and was about as often too wide as too narrow.", "r²SCAN+U can choose the wrong magnetic order, or give one to a crystal that really has none."], "values": {"refractive_index_at_long_wavelengths": 2.17, "electronic_permittivity": 4.72, "refractive_index_at_589_nm": 2.27, "refractive_index_at_589_nm_by_polarisation": {"across c": 2.28, "along c": 2.25}, "birefringence_at_long_wavelengths": 0.028, "birefringence_at_589_nm": 0.034, "abbe_number": 14, "onset_of_direct_absorption_at_1_per_μm_eV": 3.11, "onset_above_band_gap_eV": 0.02, "onset_of_direct_absorption_at_10_per_μm_eV": 3.36, "direct_absorption_at_589_nm_per_μm": 0, "efficiency_of_an_ideal_solar_cell_0.5_μm_thick_by_direct_absorption_percent": 3.3}, "structure": {"cell": {"a": 4.999, "c": 13.476}, "sites": [["Ni", "3a", 0, 0, 0], ["Ni", "3a", 0, 0, 0.4916], ["Fe", "3a", 0, 0, 0.2058], ["As", "3a", 0, 0, 0.6962], ["O", "9b", 0.0045, 0.3729, 0.4297], ["O", "9b", 0.0498, 0.6813, 0.2712]], "relaxed_in": "r²SCAN+U (U = 2.4 eV on Ni and 2.5 eV on Fe)", "starting_structure": "a calculated one from the Alexandria database"}, "ground_state": {"method": "r²SCAN+U", "program": "dft", "energy_above_hull_meV_per_atom": 53, "magnetic_order": "antiferromagnetic"}, "notes_on_the_results": {"notes": ["Every transition is moved up by 0.96 eV, which makes the least direct gap 3.09 eV, as in HSE06. That is also its band gap.", "The transition across r²SCAN+U's least direct gap is weak: its Kane energy 2|p|²/m is 0.01 eV, as a mean over polarisations (0.01 across c and 0.03 along c). No transition at that point up to 3.0 eV higher has a mean Kane energy of 1 eV.", "The polarisations' onsets lie close together: their spread, from where one reaches 1 per μm to where all do, is 0.02 eV.", "Up to 10 eV, the mean ε₂, smoothed by 0.1 eV, has peaks of 1.9 at 3.4 eV and 4.3 at 6.6 eV.", "Sunlight (AM1.5G) offers 1.4 mA/cm² above the band gap of 3.09 eV, of which a film 500 nm thick on a mirror, with no reflection at its front, absorbs 1.3. With only the radiative loss of a perfect absorber with that gap, a film's efficiency would be 3.3%."]}, "run_times": {"this_property": ["HSE06 single point with band energies (20 atoms, 49 k-points, bands at 8 k-points, spin-polarised): 1.7 min on 16 vCPUs (AMD EPYC).", "r²SCAN+U single point with independent-particle optics (20 atoms, 242 k-points, 121-point k-mesh for the optics, 182 bands, k·p interpolation between the k-points, spin-polarised): 70 s on 16 vCPUs (AMD EPYC).", "r²SCAN+U single point with independent-particle optics (20 atoms, 242 k-points, 1 k-point for the optics, 57 empty bands, spin-polarised): 49 s on 16 vCPUs (AMD EPYC).", "Together these used 59 vCPU-minutes."]}}